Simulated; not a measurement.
{"formula": "Ca2PtSnO6", "space_group": "P2_1/c", "property": "point defect", "of": {"defect": "Sn on Pt's site"}, "method": {"name": "r²SCAN supercell at one k-point, searched from several starting structures in PBEsol, corrected for its size, and set against HSE06's band edges", "program": "VASP 6.6.1, with our DFT code for the band edges and the permittivity, and pydefect 0.10.1 for the correction", "known_error": "This sort of defect wasn't checked systematically, but donors' levels deeper than 0.1 eV were 0.4 eV from measured ones on average, and anion vacancies' 0.6 eV, and localised holes were up to 0.8 eV too deep; formation energies were 0.5 eV off for Schottky and Frenkel pairs, nearly all in halides, and a like calculation of neutral oxygen vacancies was 0.8 eV off."}, "notes": ["Charges from +2 to −2 were calculated, in a supercell of 80 atoms whose images lie 10.9 Å apart. There, at one mean-value k-point, away from Γ, VASP relaxed 16 defect structures with PBEsol, and then, with r²SCAN, the best at each charge that the defect held. A relaxation stops, often at its first step in the second functional, once it is predicted to gain under 4 meV more in the first or 8 meV in the second, and that gain is counted. One that runs out of steps may have up to 50 meV left. The size correction (after Kumagai and Oba) uses a static permittivity of 12.8 to 15.7 by axis.", "The remaining notes are on the crystal's structure and ground state.", "In our tests on compounds of Rh, Ir, Pd, Pt or Au with oxygen or a halogen, the gap in r²SCAN was typically 30 to 50% narrower than HSE06's, which may itself be too wide."], "caution": "Some of these results are doubtful; see the notes after them.", "values": {"host_band_gap_eV": 2.76, "stable_charges": [1, 0], "transition_levels": [{"charges": "+1/0", "above_valence_band_eV": 0.11, "below_conduction_band_eV": 2.65}], "formation_energy_with_fermi_level_at_valence_band_top_eV": {"+1": -0.44, "0": -0.33}, "formation_energy_with_fermi_level_in_mid_gap_eV": -0.33, "growth_for_these_energies": {"favours_the_defect": "most", "chemical_potentials_from_elements_at_0_K_eV": {"Sn": -3.53, "Pt": 0.0}, "in_equilibrium_with": ["the phases into which the crystal would decompose, in its place", "solid CaPtO₃ from the Materials Project", "solid CaSnO₃ from the Materials Project"]}, "unpaired_electrons": {"+1": 1, "0": 0}}, "structure": {"cell": {"a": 5.456, "b": 5.64, "c": 9.451, "beta": 124.56}, "sites": [["Ca", "4e", 0.2319, 0.0589, 0.7487], ["Pt", "2a", 0, 0, 0], ["Sn", "2d", 0.5, 0, 0.5], ["O", "4e", 0.1398, 0.2014, 0.4462], ["O", "4e", 0.245, 0.6999, 0.4441], ["O", "4e", 0.3537, 0.0382, 0.2471]], "relaxed_in": "r²SCAN", "starting_structure": "a calculated one from the Alexandria database"}, "ground_state": {"method": "r²SCAN", "program": "our DFT code", "energy_above_hull_meV_per_atom": 37, "magnetic_order": "none"}, "notes_on_the_results": {"notes": ["Its formation energy is below zero at every Fermi level, so either the crystal takes up this defect in bulk, or a competing phase that would limit it isn't listed.", "Aligned by the mean electrostatic potential, HSE06's valence-band top lies 0.91 eV below r²SCAN's, and its conduction-band bottom 0.26 eV above r²SCAN's, whose gap is 1.59 eV with the supercell's settings. These values leave out spin–orbit coupling, which narrows the ground state's gap by 0.09 eV. Unless it is said below, a deep level stays put while those edges move, so its depth changes by that edge's shift.", "At the level (+1/0) the hole is localised on a single Pt (one with 6 O neighbours). Its energy is taken from the orbital that it empties, in the distorted cell with that orbital filled, since r²SCAN would spread it out, and moves with the valence-band top from r²SCAN to HSE06. In our tests holes that spread this far over their neighbours came out 0.2 to 0.3 eV too deep in a cell of the usual size.", "At a charge of 0, it has 6 O at 2.05 Å, where Pt had 6 O at 2.03 Å. At a charge of +1 the defect has the localised hole. 43% of its orbital is on one Pt, with 25% in all on three O nearby. The Pt's 6 bonds to O, of 2.03 Å, shorten by between 0.01 and 0.05 Å.", "These energies put the crystal 37 meV per atom above its competing phases of other formulas, so it is taken as level with them, which narrows the chemical potentials' range or fixes them.", "These further numbers aren't settled. The distortion that traps the hole costs 0.39 eV, so that its light would peak at 2.26 eV.", "With the Fermi level at the valence-band top, the formation energy is 1.77 eV at a charge of +2. By these runs that charge is never stable, and in a larger cell the defect may not keep it.", "O₂ is taken as no richer than at 1000 K and 1 bar, and all else is at 0 K. With the Fermi level less than 0.44 eV above the valence-band top its energy is below zero, so it would form until it had pushed the Fermi level back.", "At a charge of +1 the hole is no deeper than so loose a carrier can come out too deep, so it may not be localised at all. The level (+1/0) lies so near the valence-band top that the charge +1 may not be stable. An electron that might trap itself beside it wasn't sought. Only the nearest neighbours are listed, so longer bonds may be left out. In such a compound of Pt, HSE06's gap may be too wide as well as too narrow, and the levels' depths err with it. The edges' error also passes into the formation energies of charged states, and of those with a shallow or localised carrier."]}, "run_times": {"this_property": ["Our DFT code, r²SCAN single point (20 atoms, 36 k-points): 11 s on 4 vCPUs (AMD EPYC).", "Our DFT code, HSE06 single point with band energies (20 atoms, 40 k-points, bands at 2 k-points): 87 s on 16 vCPUs (AMD EPYC).", "Our DFT code, r²SCAN single point with band energies (20 atoms, 72 k-points, bands at 4 k-points): 14 s on 4 vCPUs (AMD EPYC).", "Our DFT code, r²SCAN DFPT Γ-point phonons, permittivity and Born charges with their ground state (20 atoms, 72 k-points, further k-points of its own for the field's response): 91 s on 16 vCPUs (AMD EPYC).", "pydefect, finite-size charge corrections, 17 runs: 2 to 3 s each on 4 vCPUs, summing to 41 s.", "Its runs, timed or not, include those on the perfect crystal, and any on an element, but not those behind its hull of competing phases."]}}